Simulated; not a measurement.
{"formula": "Pr3WO6Cl3", "space_group": "P6_3/m", "property": "lattice thermal conductivity", "of": {"temperature_K": 300}, "method": {"name": "the phonons' Boltzmann equation with three-phonon, four-phonon and isotope scattering, and wave-like tunnelling between branches, on forces from r²SCAN", "program": "Our DFT code, phono3py 4.13 and FourPhonon 1.3, with our own scripts for the force constants", "known_error": "In our test of r²SCAN near 300 K on 44 crystals that are bonded in three dimensions, it lay typically 13% above single crystals' measured values and 50% above polycrystals', and one in ten was off by a factor of 2."}, "notes": ["The crystal is taken as perfectly ordered, and any mixing of its elements on one kind of site, as in a solid solution, would usually lower the conductivity, and greatly if their masses differ widely.", "The conductivity is a mean over directions, for the perfect lattice as it is at 0 K, whether or not that survives to this temperature.", "The force constants were fitted to the forces in 54 randomly displaced supercells, with Born charges found by perturbation theory in our DFT code with r²SCAN.", "The strongest bonds set the cubic forces' share, which says little of a loosely held atom.", "The carriers' medians are weighted by the heat that each mode carries, and that of the free path needn't be the product of the other two. These medians follow whichever modes still carry the heat, so more scattering can raise them.", "The carriers' speed along a direction is only its part that way, and the figures that name no direction are of the mean.", "Branches are counted from the lowest at each wavevector.", "The phonons' mesh has 225 wavevectors, and a listed mode's share of the heat is that of all its equivalent wavevectors together. The modes nearest Γ also stand for the longer waves that the mesh misses, so their shares, and those of the lowest frequencies, depend on the mesh.", "Tunnelling between branches is in the conductivity, and is left out of the shares of the heat and of the medians.", "The 4f levels of Pr, which scatter phonons and hold heat in a real crystal, are left out.", "Wavevectors q are in the reciprocal axes of the conventional cell.", "Our tests of these vibrations against measurement had no crystal with a partly filled 4f shell in the core.", "The values leave out spin–orbit coupling.", "The remaining notes are on the crystal's structure and ground state.", "Pr is calculated as trivalent, with its 4f electrons held in the core, so their moment and levels are left out. Its PAW file is pslibrary's, regenerated with an added f projector that was set by agreement with VASP.", "Pr's filled 4f level can really lie above the anions' bands, and narrow the gap greatly.", "The gap in r²SCAN is usually too narrow, unless a real 4f level lies inside it.", "The ground state's values with spin–orbit coupling are our DFT code's without it, plus the changes that VASP finds in r²SCAN, since our DFT code can't add it with our PAW files that hold 4f electrons in the core."], "values": {"conductivity_W_per_m_K": 3.3, "conductivity_by_axis_W_per_m_K": {"a": 2.3, "b": 2.3, "c": 5.1}, "isotopically_pure_conductivity_W_per_m_K": 3.3, "conductivity_in_100_nm_grains_W_per_m_K": 2.4, "conductivity_by_axis_within_one_100_nm_grain_W_per_m_K": {"a": 1.6, "b": 1.6, "c": 4.0}, "frequency_below_which_heat_is_carried_in_100_nm_grains_cm-1": {"50%": 65, "90%": 274}, "percent_of_heat_by_the_lowest_three_branches_in_100_nm_grains": 63, "lattice_thermal_diffusivity_mm2_per_s": 1.5, "isochoric_heat_capacity_MJ_per_m3_K": 2.16, "heat_carriers": {"median_free_path_nm": 28, "median_speed_km_per_s": 2.7, "median_lifetime_ps": 11, "percent_of_heat_capacity_that_carries_half_the_heat": 0.77}, "heat_carriers_along_the_best_direction": {"median_speed_km_per_s": 2.1, "median_lifetime_ps": 6.2, "percent_of_heat_capacity_that_carries_half_the_heat": 1.1}, "heat_carriers_along_the_worst_direction": {"median_speed_km_per_s": 1.8, "median_lifetime_ps": 12, "percent_of_heat_capacity_that_carries_half_the_heat": 0.28}, "frequency_below_which_heat_is_carried_cm-1": {"50%": 52, "90%": 215}, "percent_of_heat_by_frequency_cm-1": {"0 to 50": 47, "50 to 100": 33, "100 to 150": 5, "150 to 200": 5, "200 to 250": 2, "250 to 300": 1, "300 to 350": 0, "350 to 400": 3, "over 400": 4}, "percent_of_heat_by_branch": {"1": 23, "2": 26, "3": 23, "4": 2, "5": 3, "6": 1, "7 to 78": 21}, "modes_that_carry_the_most_heat": [{"branch": 3, "at": "q = (1/5, 0, 0)", "equivalent_wavevectors": 6, "frequency_cm-1": 42, "speed_km_per_s": 4.9, "lifetime_ps": 16, "percent_of_heat": 6.6}, {"branch": 3, "at": "q = (1/5, 0, 1/9)", "equivalent_wavevectors": 12, "frequency_cm-1": 54, "speed_km_per_s": 4.5, "lifetime_ps": 11, "percent_of_heat": 6.4}, {"branch": 2, "at": "q = (1/5, 0, 1/9)", "equivalent_wavevectors": 12, "frequency_cm-1": 35, "speed_km_per_s": 3.1, "lifetime_ps": 24, "percent_of_heat": 6.4}, {"branch": 3, "at": "q = (0, 0, 1/9)", "equivalent_wavevectors": 2, "frequency_cm-1": 39, "speed_km_per_s": 5.6, "lifetime_ps": 32, "percent_of_heat": 4.9}, {"branch": 1, "at": "q = (1/5, 0, 1/9)", "equivalent_wavevectors": 12, "frequency_cm-1": 30, "speed_km_per_s": 2.7, "lifetime_ps": 21, "percent_of_heat": 4.5}, {"branch": 2, "at": "q = (1/5, 0, 0)", "equivalent_wavevectors": 6, "frequency_cm-1": 23, "speed_km_per_s": 2.7, "lifetime_ps": 32, "percent_of_heat": 4.1}, {"branch": 1, "at": "q = (1/5, 0, 0)", "equivalent_wavevectors": 6, "frequency_cm-1": 23, "speed_km_per_s": 2.7, "lifetime_ps": 34, "percent_of_heat": 4.1}, {"branch": 2, "at": "q = (1/5, 1/5, 1/9)", "equivalent_wavevectors": 12, "frequency_cm-1": 47, "speed_km_per_s": 2.8, "lifetime_ps": 12, "percent_of_heat": 2.2}], "heat_capacity_weighted_anharmonic_linewidth_percent_of_frequency": 2.0, "cubic_forces_at_classical_thermal_displacements_percent_of_harmonic": 14, "four_phonon_percent_of_heat_carrying_phonons_scattering": 5, "tunnelling_percent_of_conductivity": 9}, "structure": {"cell": {"a": 9.366, "c": 5.401}, "sites": [["Pr", "6h", 0.4045, 0.0905, 0.25], ["W", "2c", "1/3", "2/3", 0.25], ["O", "12i", 0.1624, 0.5255, 0.0211], ["Cl", "6h", 0.0478, 0.8073, 0.25]], "relaxed_in": "r²SCAN", "starting_structure": "a calculated one from the Materials Project"}, "ground_state": {"method": "r²SCAN", "program": "our DFT code", "energy_above_hull_meV_per_atom": 0, "magnetic_order_without_4f_moments": "none"}, "notes_on_the_results": {"notes": ["The conductivity would be 5% higher without four-phonon scattering, and unchanged in the relaxation-time approximation.", "Our own correction for the longest sound waves, which phono3py's mesh samples poorly, gives 15% of the conductivity.", "The grains' walls are taken to scatter every phonon. The conductivity in grains includes 0.30 W/(m K) of tunnelling, which was calculated again with the walls' scattering added to the modes' widths. The values by axis within one grain include tunnelling.", "Tunnelling isn't calculated again for the mean values without four-phonon scattering and with one isotope of each element, but is held at 0.30 W/(m K).", "By the fitted force constants, the lowest optical mode at Γ is 82 cm⁻¹, moving the atoms mostly along c, with 53% of its kinetic energy on Pr and 41% on W; and the lowest mode of the waves that double the cell, at M, is 47 cm⁻¹, moving the atoms mostly along c, with 56% of its kinetic energy on Pr, 26% on W and 12% on O. A mode can be low because its atoms are heavy, so these shares needn't show which atom is held most loosely.", "A separate calculation of its harmonic spectrum, by frozen waves, found no imaginary mode at its own wavevectors."]}, "run_times": {"this_property": ["Drawing of randomly displaced supercells: 2 s on 4 vCPUs (AMD EPYC).", "Our DFT code, r²SCAN single point, 58 runs: from 15 s (78 atoms, 4 k-points) to 61 s (130 atoms, 4 k-points) on 16 vCPUs, summing to 26 min.", "Our DFT code, r²SCAN DFPT permittivity and Born charges with their ground state (26 atoms, 45 k-points, 96-point k-mesh for the field's response in a reduced basis): 3.8 min on 16 vCPUs (AMD EPYC).", "phono3py and FourPhonon, phonon Boltzmann transport with three-phonon scattering and randomly sampled four-phonon processes, after a fit of force constants to given forces (26 atoms, 225 three-phonon q-points): 2.9 min on 16 vCPUs (Intel Xeon).", "Together these used 8.7 vCPU-hours."]}}